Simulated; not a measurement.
{"material": "amorphous Al₀.₈Si₀.₂O₁.₆ on Si₃Ge", "family": "amorphous insulators on silicon, germanium and other cubic channels", "design": {"channel": "Si3Ge", "host": "Al", "guest": "Si", "share": 0.2, "nitrogen": 0}, "what": "one cell of amorphous Al₀.₈Si₀.₂O₁.₆", "formula": "Al36O72Si9", "method": "Quenched from the melt with the learned potential PET-MAD, which also gave the vibrations, and relaxed with its cell in r²SCAN (our DFT code). The gap with vibrations is from one snapshot, so its difference from the gap at rest is noisy. A gap is at Γ. It passes over one filled level for every 20 anions, and up to as many empty ones that are spread over fewer than ten atoms. Our DFT code is version 0.2.0, and VASP is version 6.6.1, in our patched build r10. PET-MAD gives forces in two ways, as the gradient of its energy and by a quicker direct prediction, which needn't agree with it. This cell was quenched with the gradient, and the glasses in the method's own check against measurements with the direct forces. The optical permittivity is from r²SCAN in VASP.", "check_against_measurements": {"summary": "This method failed its check, against internal photoemission from one group on 12 channels and photoemission from seven groups on silicon. Between channels, a change in the insulator's conduction edge over the channel's valence edge was 0.68 eV off (root mean square), where 0.5 was allowed and predicting no change gives 0.70. A change of insulator was 0.69 eV off for electrons, against 0.64, and 0.87 for holes, against 0.92. Without silica, both were about twice as far off as predicting no change. Against internal photoemission, the conduction edges of insulators other than silica lay 0.5 eV too low on silicon, on average, and 0.5 eV too high on germanium. Barriers for holes were 0.7 eV too high on average, and Al₂O₃'s and HfO₂'s on silicon 0.9 to 2.3 eV too high. Nine of the alloy channels weren't compared, SiGe among them. The channel's gap, which the barrier for electrons subtracts, is unchecked, as are the density, the permittivity and the bonds.", "properties": {}}, "caveats": ["By our own rule, a cell is partly crystallised if its cations' strongest Bragg peak is over half a perfect crystal's. Glassy ones have 0.15 to 0.4 of it, and some lie between.", "The hybrid's gaps of these glasses can miss those of real films by about 2 eV either way. Silica's is 9.9 eV against a measured 8.9 (Afanas'ev and Stesmans, 2000)."], "quench_ps": 13.8, "partly_crystallised": false, "density_g_cm3": 2.569, "optical_permittivity_zz": 2.421, "gap_ev": {"r2scan": 4.646, "hse06": 5.751, "dielectric_dependent_pbe0": 8.155, "dielectric_dependent_pbe0_with_vibrations": 8.1}, "cations": {"Al": {"anions_around": 4.361, "median_bond_angstrom": 1.794}, "Si": {"anions_around": 4.0, "median_bond_angstrom": 1.619}}, "largest_force_left_ev_angstrom": 0.034, "structure_from_learned_potential": {"lattice_angstrom": [[11.599, 0.0, 0.0], [0.0, 11.599, 0.0], [0.0, 0.0, 11.599]], "sites_fractional": [["O", 0.3562, 0.5251, 0.0428], ["O", 0.1577, 0.3321, 0.3305], ["O", 0.7927, 0.7413, 0.9407], ["O", 0.108, 0.2996, 0.0188], ["Al", 0.4459, 0.6927, 0.5055], ["O", 0.2943, 0.5391, 0.287], ["O", 0.0205, 0.0997, 0.9358], ["Al", 0.8312, 0.5802, 0.1967], ["Al", 0.8025, 0.9788, 0.6388], ["Al", 0.4116, 0.3628, 0.0537], ["O", 0.6164, 0.077, 0.1306], ["Al", 0.5785, 0.0136, 0.8143], ["Al", 0.0045, 0.619, 0.417], ["O", 0.274, 0.8945, 0.7829], ["Al", 0.8988, 0.486, 0.5846], ["O", 0.2852, 0.4751, 0.7599], ["Al", 0.6979, 0.7773, 0.2944], ["Al", 0.432, 0.6397, 0.9743], ["Al", 0.9386, 0.3148, 0.7709], ["Al", 0.121, 0.3242, 0.1746], ["O", 0.7649, 0.5484, 0.5586], ["O", 0.8567, 0.0735, 0.534], ["O", 0.7572, 0.2584, 0.2513], ["O", 0.7206, 0.6858, 0.4098], ["Al", 0.3875, 0.8447, 0.8682], ["Al", 0.2386, 0.5277, 0.1414], ["O", 0.8241, 0.9728, 0.08], ["O", 0.0231, 0.8724, 0.2323], ["O", 0.796, 0.8747, 0.5266], ["O", 0.4257, 0.204, 0.0573], ["O", 0.0922, 0.2655, 0.7934], ["Al", 0.7918, 0.7176, 0.5451], ["O", 0.4822, 0.3967, 0.6674], ["Si", 0.2076, 0.9592, 0.6817], ["Si", 0.4404, 0.8784, 0.3256], ["O", 0.498, 0.1631, 0.54], ["Al", 0.3008, 0.6164, 0.7317], ["Al", 0.9158, 0.2054, 0.5718], ["O", 0.8853, 0.5372, 0.0615], ["O", 0.5568, 0.8143, 0.291], ["O", 0.3923, 0.7816, 0.0151], ["O", 0.3652, 0.7634, 0.3823], ["O", 0.6824, 0.038, 0.916], ["O", 0.5334, 0.7935, 0.5594], ["O", 0.4702, 0.1189, 0.7899], ["Al", 0.5277, 0.1899, 0.1693], ["Si", 0.6924, 0.9977, 0.0476], ["O", 0.9494, 0.6963, 0.8112], ["O", 0.279, 0.0696, 0.6274], ["O", 0.0573, 0.5547, 0.9158], ["O", 0.4435, 0.9787, 0.42], ["O", 0.6145, 0.8717, 0.0586], ["Si", 0.526, 0.0959, 0.4208], ["Al", 0.1752, 0.7264, 0.5747], ["Si", 0.0447, 0.7452, 0.1851], ["O", 0.9899, 0.4932, 0.7074], ["Si", 0.884, 0.2167, 0.2852], ["O", 0.1489, 0.6575, 0.7149], ["O", 0.2891, 0.3589, 0.1656], ["O", 0.8742, 0.3415, 0.6281], ["O", 0.6169, 0.3889, 0.4221], ["Al", 0.6053, 0.8373, 0.6754], ["Al", 0.6732, 0.7291, 0.0339], ["O", 0.7958, 0.8877, 0.3015], ["Al", 0.7911, 0.9934, 0.4143], ["O", 0.6568, 0.0553, 0.4129], ["O", 0.9413, 0.6755, 0.54], ["O", 0.4238, 0.9861, 0.9584], ["O", 0.1455, 0.6748, 0.4334], ["O", 0.0996, 0.044, 0.7205], ["O", 0.8825, 0.9302, 0.7652], ["O", 0.9113, 0.3654, 0.9052], ["O", 0.9011, 0.1635, 0.7294], ["O", 0.3107, 0.2629, 0.6981], ["Al", 0.0011, 0.4332, 0.0039], ["Al", 0.8967, 0.9522, 0.2081], ["Al", 0.4588, 0.9012, 0.0802], ["Al", 0.6567, 0.3663, 0.2745], ["O", 0.8876, 0.0755, 0.2993], ["O", 0.5253, 0.8673, 0.8017], ["Al", 0.9254, 0.6553, 0.9687], ["Al", 0.9699, 0.0518, 0.8047], ["O", 0.3675, 0.3696, 0.4482], ["Al", 0.0565, 0.3304, 0.4407], ["O", 0.9838, 0.2632, 0.2016], ["Al", 0.6733, 0.5382, 0.4347], ["O", 0.5763, 0.6274, 0.9948], ["O", 0.7419, 0.4966, 0.2858], ["O", 0.9619, 0.6484, 0.2696], ["Al", 0.4923, 0.4105, 0.5144], ["Si", 0.1162, 0.1996, 0.9211], ["O", 0.6591, 0.9842, 0.6853], ["Al", 0.4074, 0.1501, 0.6534], ["O", 0.3201, 0.6686, 0.5897], ["O", 0.1784, 0.6957, 0.1952], ["Si", 0.3794, 0.3744, 0.7599], ["O", 0.7337, 0.7516, 0.6947], ["O", 0.3859, 0.9247, 0.2076], ["O", 0.0052, 0.7423, 0.0555], ["O", 0.0787, 0.2389, 0.5631], ["Al", 0.8313, 0.7902, 0.8026], ["O", 0.5208, 0.565, 0.4814], ["O", 0.2429, 0.1479, 0.906], ["O", 0.0967, 0.4734, 0.1315], ["Al", 0.2532, 0.6776, 0.3266], ["O", 0.922, 0.2598, 0.4166], ["Al", 0.1703, 0.191, 0.678], ["Al", 0.389, 0.1339, 0.9277], ["O", 0.3829, 0.6836, 0.8332], ["O", 0.4906, 0.1759, 0.3121], ["O", 0.7411, 0.7001, 0.1684], ["Si", 0.0421, 0.5943, 0.7825], ["O", 0.4139, 0.3441, 0.8937], ["O", 0.5458, 0.3486, 0.1636], ["O", 0.1625, 0.8711, 0.586], ["O", 0.0009, 0.4727, 0.4621], ["Al", 0.3013, 0.3874, 0.3219]]}, "structure_after_r2scan": {"lattice_angstrom": [[11.249, 0.093, 0.04], [0.093, 11.745, 0.119], [0.04, 0.119, 11.629]], "sites_fractional": [["O", 0.3544, 0.5239, 0.0389], ["O", 0.1596, 0.3311, 0.3316], ["O", 0.7888, 0.7437, 0.9445], ["O", 0.1058, 0.2962, 0.0197], ["Al", 0.44, 0.7022, 0.5066], ["O", 0.3026, 0.5336, 0.2828], ["O", 0.0194, 0.0959, 0.9414], ["Al", 0.8329, 0.5822, 0.1968], ["Al", 0.8027, 0.9848, 0.6457], ["Al", 0.4143, 0.3662, 0.0562], ["O", 0.638, 0.0879, 0.1282], ["Al", 0.5697, 0.0095, 0.8289], ["Al", 0.0045, 0.6158, 0.4156], ["O", 0.2661, 0.8882, 0.777], ["Al", 0.8972, 0.4701, 0.5917], ["O", 0.2748, 0.4723, 0.7545], ["Al", 0.7076, 0.7829, 0.2991], ["Al", 0.4276, 0.6416, 0.9736], ["Al", 0.9238, 0.2976, 0.7816], ["Al", 0.1232, 0.3229, 0.1751], ["O", 0.777, 0.5565, 0.5622], ["O", 0.8558, 0.0748, 0.535], ["O", 0.7503, 0.2606, 0.2588], ["O", 0.7325, 0.6916, 0.4156], ["Al", 0.3817, 0.8243, 0.8472], ["Al", 0.2356, 0.5276, 0.1413], ["O", 0.8343, 0.9628, 0.0838], ["O", 0.0371, 0.8669, 0.2269], ["O", 0.7977, 0.8793, 0.5351], ["O", 0.4413, 0.2138, 0.0572], ["O", 0.085, 0.2575, 0.7962], ["Al", 0.8038, 0.7244, 0.5507], ["O", 0.4818, 0.4008, 0.6687], ["Si", 0.2023, 0.9564, 0.6742], ["Si", 0.4375, 0.8804, 0.3166], ["O", 0.4953, 0.157, 0.5319], ["Al", 0.2944, 0.612, 0.7221], ["Al", 0.9122, 0.203, 0.5743], ["O", 0.878, 0.5349, 0.0613], ["O", 0.5639, 0.8231, 0.2949], ["O", 0.3854, 0.7895, 0.9974], ["O", 0.3661, 0.7644, 0.3748], ["O", 0.6955, 0.0269, 0.9129], ["O", 0.5217, 0.8053, 0.5612], ["O", 0.4785, 0.1292, 0.7845], ["Al", 0.5464, 0.1988, 0.1684], ["Si", 0.7009, 0.9969, 0.0478], ["O", 0.9388, 0.6855, 0.8108], ["O", 0.2792, 0.0674, 0.6282], ["O", 0.0541, 0.5465, 0.9155], ["O", 0.4312, 0.9838, 0.4043], ["O", 0.6134, 0.8774, 0.0631], ["Si", 0.5213, 0.094, 0.4124], ["Al", 0.1427, 0.7268, 0.5684], ["Si", 0.0493, 0.7408, 0.1801], ["O", 0.9913, 0.4886, 0.7059], ["Si", 0.8821, 0.2163, 0.2888], ["O", 0.141, 0.6591, 0.7158], ["O", 0.291, 0.3569, 0.1655], ["O", 0.8643, 0.3325, 0.638], ["O", 0.6229, 0.3987, 0.432], ["Al", 0.6044, 0.845, 0.671], ["Al", 0.671, 0.736, 0.0426], ["O", 0.812, 0.8862, 0.3108], ["Al", 0.7953, 0.9922, 0.4185], ["O", 0.6549, 0.0481, 0.4059], ["O", 0.9656, 0.6948, 0.5391], ["O", 0.4494, 0.0086, 0.9535], ["O", 0.1485, 0.6687, 0.4245], ["O", 0.095, 0.0421, 0.7213], ["O", 0.8852, 0.924, 0.7683], ["O", 0.901, 0.3597, 0.9097], ["O", 0.8895, 0.152, 0.7353], ["O", 0.308, 0.2617, 0.6937], ["Al", 0.9946, 0.4279, 0.0043], ["Al", 0.9081, 0.9527, 0.2123], ["Al", 0.4523, 0.9067, 0.0644], ["Al", 0.6561, 0.3759, 0.2831], ["O", 0.8925, 0.0766, 0.3005], ["O", 0.5229, 0.8635, 0.8007], ["Al", 0.9221, 0.651, 0.9683], ["Al", 0.9665, 0.0441, 0.8141], ["O", 0.3695, 0.3749, 0.4511], ["Al", 0.0565, 0.3294, 0.4419], ["O", 0.982, 0.2649, 0.2036], ["Al", 0.6792, 0.5474, 0.4398], ["O", 0.5727, 0.6351, 0.0083], ["O", 0.7453, 0.5023, 0.2919], ["O", 0.9648, 0.6464, 0.2675], ["Al", 0.4922, 0.4227, 0.518], ["Si", 0.1159, 0.1958, 0.9255], ["O", 0.6552, 0.9866, 0.6914], ["Al", 0.4101, 0.1491, 0.6506], ["O", 0.3089, 0.6716, 0.5841], ["O", 0.1861, 0.6856, 0.1868], ["Si", 0.3729, 0.372, 0.7562], ["O", 0.7313, 0.7512, 0.6945], ["O", 0.3811, 0.9169, 0.1951], ["O", 0.0062, 0.7351, 0.0523], ["O", 0.0759, 0.2375, 0.5656], ["Al", 0.8256, 0.7891, 0.8054], ["O", 0.5225, 0.5757, 0.4858], ["O", 0.2476, 0.1471, 0.9101], ["O", 0.0928, 0.4692, 0.1311], ["Al", 0.2607, 0.6709, 0.3217], ["O", 0.9184, 0.2609, 0.4192], ["Al", 0.1678, 0.1861, 0.6813], ["Al", 0.4009, 0.1561, 0.9238], ["O", 0.3815, 0.671, 0.8266], ["O", 0.4911, 0.1809, 0.3064], ["O", 0.7446, 0.7054, 0.1739], ["Si", 0.0378, 0.5871, 0.7823], ["O", 0.4058, 0.3358, 0.8904], ["O", 0.5487, 0.3594, 0.1686], ["O", 0.1544, 0.8723, 0.5796], ["O", 0.9968, 0.4711, 0.4657], ["Al", 0.3079, 0.3839, 0.3208]]}, "run_times": ["r²SCAN and HSE06 on the channel's crystal in our DFT code (8 atoms): 120 s on 16 vCPUs (Intel Xeon).", "melt and quench of the insulator on the channel with PET-MAD, 10 runs (247 atoms): 1,087 to 2,044 s each on 16 vCPUs (AMD EPYC, Intel Xeon).", "r²SCAN relaxation of the stack in our DFT code, 10 runs (247 atoms): 104 to 274 s each on 16 vCPUs (AMD EPYC, Intel Xeon).", "melt, quench and vibrations of the glass with PET-MAD, on its energy's gradient, 6 runs (117 atoms): 5,749 to 5,872 s each on 4 vCPUs (AMD EPYC).", "r²SCAN relaxation of the glass in our DFT code, 6 runs (117 atoms): 71 to 146 s each on 16 vCPUs (AMD EPYC).", "levels of the glass in our DFT code, once with HSE06 and twice with dielectric-dependent PBE0, 6 runs (117 atoms): 137 to 496 s each on 16 vCPUs (AMD EPYC, Intel Xeon)."]}